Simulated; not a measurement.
{"formula": "Ni3Pt", "space_group": "Pmm2", "property": "band gap", "method": {"name": "HSE06, without phonons or spin–orbit coupling", "program": "dft", "known_error": "In our tests HSE06 closed several narrow gaps, of up to 0.3 eV, and an optical one of 0.75 eV. A zero can also be false where the real crystal has a lower symmetry."}, "notes": ["The remaining notes are on the crystal's structure and ground state.", "r²SCAN can give a metal moments that are too large, or that the real one lacks, and can choose the wrong order."], "values": {"band_gap_eV": 0.0}, "structure": {"cell": {"a": 2.632, "b": 4.171, "c": 4.373}, "sites": [["Ni", "1a", 0, 0, 0], ["Ni", "1b", 0, 0.5, 0.3382], ["Ni", "1c", 0.5, 0, 0.49], ["Pt", "1d", 0.5, 0.5, 0.8375]], "relaxed_in": "r²SCAN", "starting_structure": "a calculated one from the Alexandria database"}, "ground_state": {"method": "r²SCAN", "program": "dft", "energy_above_hull_meV_per_atom": 81, "band_gap_eV": 0.0, "band_gap_with_spin_orbit_eV": 0.0, "magnetic_order": "ferromagnetic"}, "notes_on_the_results": {"notes": ["Neither spin has a gap at the Fermi level in HSE06.", "The remaining notes are on the crystal's structure and ground state.", "The crystal lies 81 meV per atom above another structure of this formula, one from the Materials Project in space group Pm-3m."]}, "run_times": {"this_property": ["HSE06 single point with band energies (4 atoms, 378 k-points, bands at 11 k-points, spin-polarised): 57 s on 16 vCPUs (AMD EPYC).", "HSE06 single point (4 atoms, 378 k-points, spin-polarised): 39 s on 16 vCPUs (AMD EPYC).", "Together these used 26 vCPU-minutes."]}}